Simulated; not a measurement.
{"formula": "Ba6Sb3As", "space_group": "P2_1/c", "property": "refractive index and optical absorption", "method": {"name": "r²SCAN+rVV10 by independent particles, moved to HSE06's gap, without excitons, local fields, phonons or spin–orbit coupling", "program": "dft", "known_error": "In our tests on 54 crystals with direct gaps over 1.2 eV, it missed the refractive index measured below the gap by 3% on average, while Abbe numbers were about a quarter too high, and absorption near the edge was often only half the measured."}, "notes": ["If p, d or f levels of Sb form a band edge, spin–orbit coupling mixes them, which can brighten a weak or forbidden transition, though not one that parity forbids, and can shrink the spread between polarisations.", "The onsets share the error of HSE06's gap. In our tests on 150 semiconductors to which it gave 1 to 4 eV, HSE06 missed the measured gap by 0.3 eV on average, and was up to about 1 eV too narrow in ionic ones.", "The remaining notes are on the crystal's structure and ground state.", "Without spin–orbit coupling, a narrow gap in r²SCAN+rVV10 of a compound of Sb, Te, Hg or Tl can be too wide as well as too narrow."], "caution": "Some of these results are doubtful; see the notes after them.", "values": {"refractive_index_at_long_wavelengths": 2.81, "electronic_permittivity": 7.89, "refractive_index_at_589_nm": 3.85, "refractive_index_at_589_nm_by_polarisation": {"along a": 3.72, "perpendicular to the ab plane": 3.86, "along b": 3.97}, "birefringence_at_long_wavelengths": 0.09, "birefringence_at_589_nm": 0.248, "abbe_number": null, "onset_of_direct_absorption_at_1_per_μm_eV": 1.51, "onset_above_band_gap_eV": 0.16, "onset_of_direct_absorption_at_10_per_μm_eV": 1.95, "direct_absorption_at_589_nm_per_μm": 16, "efficiency_of_an_ideal_solar_cell_0.5_μm_thick_by_direct_absorption_percent": 28.6}, "structure": {"cell": {"a": 8.447, "b": 9.091, "c": 14.573, "beta": 125.28}, "sites": [["Ba", "4e", 0.1226, 0.1811, 0.431], ["Ba", "4e", 0.2501, 0.6938, 0.427], ["Ba", "4e", 0.4059, 0.0765, 0.2571], ["Sb", "2a", 0, 0, 0], ["Sb", "4e", 0.2208, 0.081, 0.749], ["As", "2d", 0.5, 0, 0.5]], "relaxed_in": "r²SCAN+rVV10", "starting_structure": "a calculated one from the Alexandria database"}, "ground_state": {"method": "r²SCAN+rVV10", "program": "dft", "energy_above_hull_meV_per_atom": 67, "magnetic_order": "none"}, "notes_on_the_results": {"notes": ["Every transition is moved up by 0.26 eV, which makes the least direct gap 1.36 eV, as in HSE06. That is also its band gap.", "The transition across r²SCAN+rVV10's least direct gap, at Γ, is weak: its Kane energy 2|p|²/m is 0.75 eV, as a mean over polarisations. That is summed over the 2 transitions within about 0.03 eV of the lowest. The first transition at that point whose mean Kane energy is 1 eV or more lies 1.19 eV higher.", "Some polarisation reaches 1 per μm at 1.40 eV, and at 1.64 eV all of them do, a spread of 0.24 eV. The first polarisation lies at 27° from a and the last at 51° from c, 79° apart.", "Up to 8 eV, the mean ε₂, smoothed by 0.1 eV, has peaks of 11 at 3.2 eV and 6.3 at 5.1 eV.", "Light of 589 nm lies above the direct gap, so the index there is the real part of a complex one, which we haven't tested and which can change fast with the wavelength. The mean index doesn't rise from 656 nm to 486, where it is 3.68 and 3.22, so it has no Abbe number.", "Sunlight (AM1.5G) offers 34.4 mA/cm² above the band gap of 1.36 eV, of which a film 500 nm thick on a mirror, with no reflection at its front, absorbs 29.4. With only the radiative loss of a perfect absorber with that gap, a film's efficiency would be 28.6%.", "Spin–orbit coupling, which is left out, narrows the least direct gap by 0.09 eV, and may move the onsets by as much."]}, "run_times": {"this_property": ["HSE06 single point with band energies (20 atoms, 8 k-points, bands at 6 k-points): 39 s on 32 vCPUs (AMD EPYC).", "r²SCAN+rVV10 single point with independent-particle optics (20 atoms, 24 k-points, 12-point k-mesh for the optics, 329 bands, k·p interpolation between the k-points): 94 s on 16 vCPUs (Intel Xeon).", "r²SCAN+rVV10 single point with independent-particle optics (20 atoms, 24 k-points, 1 k-point for the optics, 98 empty bands): 37 s on 16 vCPUs (AMD EPYC).", "Together these used 56 vCPU-minutes."]}}